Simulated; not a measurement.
{"formula": "Sr2AlRhO6", "space_group": "Fm-3m", "property": "band gap", "method": {"name": "HSE06, without phonons or spin–orbit coupling", "program": "dft", "known_error": "In our one test on a magnet of a 4d or 5d metal HSE06's gap was about 2 eV wider than the measured one, and in 44 magnetic insulators of 3d metals it missed by 0.7 eV on average."}, "notes": ["Whether the gap is direct is judged in the zone of the magnetic cell, which is twice as large as the crystal's primitive cell and folds its bands.", "An atomic sphere holds only a third to three quarters of a 4d or 5d ion's spin.", "The remaining notes are on the crystal's structure and ground state.", "Without a U, r²SCAN can turn an insulating oxide or halide with moments into a metal.", "r²SCAN can give a metal moments that are too large, or that the real one lacks, and can choose the wrong order."], "caution": "Some of these results are doubtful; see the notes after them.", "structure": {"cell": {"a": 7.687}, "sites": [["Sr", "8c", 0.25, 0.25, 0.25], ["Al", "4a", 0, 0, 0], ["Rh", "4b", 0.5, 0.5, 0.5], ["O", "24e", 0.2461, 0, 0]], "relaxed_in": "r²SCAN", "starting_structure": "a calculated one from the Alexandria database"}, "values": {"band_gap_eV": 0.78, "gap_type": "indirect", "least_direct_gap_eV": 1.15, "sizes_of_the_largest_moments_within_atomic_spheres_μB": {"Rh": 0.93, "O": 0.11}}, "ground_state": {"method": "r²SCAN", "program": "dft", "energy_above_hull_meV_per_atom": 0, "band_gap_eV": 0.0, "magnetic_order": "antiferromagnetic"}, "notes_on_the_results": {"notes": ["HSE06 can hold up moments and open a false gap in a compound of a 4d or 5d metal that is really a metal, as many ruthenates and molybdates are.", "The structure was relaxed as a metal's, since r²SCAN leaves it no gap.", "The remaining notes are on the crystal's structure and ground state.", "The crystal's relaxation began in space group I4/m with 10 atoms in the primitive cell, and ended within 0.03 Å of the higher symmetry of space group Fm-3m.", "Against the structure on which the magnetic orders were first compared, the lowest one's relaxation shifts atoms by up to 0.04 Å.", "The ground state leaves out spin–orbit coupling, which is strong on Rh, and can change or remove the moments, and with them the order and any gap."]}, "run_times": {"this_property": ["HSE06 single point with band energies, 3 runs (20 atoms, 75 k-points, spin-polarised): from 1.8 min to 2.2 min (both of those: bands at 11 k-points) on 16 vCPUs (AMD EPYC), summing to 5.8 min.", "PBEsol+U single point, 4 runs (20 atoms, 12 k-points, spin-polarised): 9 to 12 s each on 4 vCPUs (AMD EPYC), summing to 42 s.", "PBEsol+U search for the lowest filling of the orbitals (20 atoms, 12 k-points, spin-polarised, light settings): 17 s on 4 vCPUs (AMD EPYC).", "Together these used 97 vCPU-minutes."]}}